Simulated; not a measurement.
{"material": "Cu/V", "family": "boundaries between two metals", "design": {"metal": "Cu", "partner": "V"}, "subject": "The boundary between the closest-packed planes of two metals", "method": "The DFT code: r²SCAN with PAW at 420 eV and Gaussian smearing of 0.2 eV, extrapolated to none, with Fe, Co and Ni ferromagnetic. A periodic stack has five closest-packed layers of each metal, in the smallest cell of any rotation that matches within 3%, or else 5%. The learned potential PET-OMat picks the best of 16 translations and sets the stack's period, and DFT then relaxes the atoms. Co is fcc. The clean faces are slabs of eight layers.", "check_against_measurements": {"summary": "Seven pairs were compared with values from hot multilayers and particles: Ag/Ni (0.76 J/m² for epitaxial layers, Josell 1993, or 0.44, Lewis 2000, while ours is turned by 30°), Ag/Co and Ag/Fe (An 2002 and 2003), Al/Pb (Shi 2002), Cu/Co (Watanabe 2008), Cu/Fe (0.52 to 3.3, Monzen 2002 and others) and Cu/Mo (only the geometric mean of an estimate of 0.5 to 2.0, Yeom 2024). The change between two pairs was 0.19 J/m² off, against 0.51 for predicting no change, but for the two pairs that were measured lowest, ours were 4.0 and 2.1 times the values for the same planes. No pair with Au or an hcp metal was checked, and nor was the work of separation.", "properties": {"energy of the boundary between the two metals": {"bar": "missed, with an error of 0.58 in the logarithm of the ratio between two pairs, against a bar of 0.45 and 1.07 for predicting no change, though it met an easier bar of 0.30 J/m² in their difference", "least_change_taken_as_resolved": "0.3 J/m²"}}}, "limits": "The boundary is abrupt, clean and at 0 K, and whether the two metals would mix or react there isn't tested. Its rotation is the one that gives a small cell, which needn't be the lowest in energy, and a real film may choose another. The result is the mean of the stack's two boundaries.", "values": [{"property": "energy of the boundary between the two metals", "value": 0.6, "unit": "J/m²"}, {"property": "work of separation", "value": 3.613, "unit": "J/m²"}], "report": "Cu is fcc, with neighbours 2.529 Å apart in its (111) plane, whose clean face costs 1.57 J/m².\nV is bcc, with neighbours 2.583 Å apart in its (110) plane, whose clean face costs 2.65 J/m².\nThe joint's cell sets 6 Cu against 5 V in each of five layers. To fit, their closest-packed rows are turned 19° apart, and they share a mismatch of 3.8%. The learned potential PET-OMat found and first relaxed its structure, and r²SCAN in the DFT code relaxed its atoms further if its forces asked for that. The stack's period is the potential's, and DFT's stress corrects the energy for it.\nAt 0 K the boundary costs 0.60 J/m² over the equally strained crystals. Parting it into the two unstrained, clean faces takes 3.61 J/m².", "cells": [{"cell": "periodic stack of the two metals", "k_mesh": [8, 6, 2], "energy_eV": -271860.9746594234, "stress_GPa": [[-0.0936, -0.1229, 0.0307], [-0.1229, -0.3874, -0.0182], [0.0307, -0.0182, -0.0701]], "total_site_moment_bohr_magnetons": 0.0, "start_made_by": "relaxation in the learned potential PET-OMat", "start_angstrom": {"symbols": ["Cu", "Cu", "Cu", "Cu", "Cu", "Cu", "Cu", "Cu", "Cu", "Cu", "Cu", "Cu", "Cu", "Cu", "Cu", "Cu", "Cu", "Cu", "Cu", "Cu", "Cu", "Cu", "Cu", "Cu", "Cu", "Cu", "Cu", "Cu", "Cu", "Cu", "V", "V", "V", "V", "V", "V", "V", "V", "V", "V", "V", "V", "V", "V", "V", "V", "V", "V", "V", "V", "V", "V", "V", "V", "V"], "cell": [[5.001889, 0.0, 0.0], [1.30667, 6.464536, 0.0], [0.195419, 0.110746, 21.001974]], "positions": [[5.094021, 4.036251, -0.059969], [3.738165, 3.389901, 2.014543], [2.492414, 2.670035, 4.120621], [4.995167, 4.123621, 6.255331], [3.777248, 3.325862, 8.389069], [3.653536, 2.015178, -0.171209], [2.473516, 1.222495, 2.003271], [1.220734, 0.525065, 4.112715], [3.742513, 1.956445, 6.207001], [2.415469, 1.327605, 8.283457], [2.384896, -0.285259, -0.044458], [1.163656, -0.917492, 2.053268], [-0.056237, -1.649298, 4.144611], [2.484979, -0.182005, 6.215096], [1.37925, -0.959718, 8.364483], [2.504856, 4.158932, -0.073229], [1.255604, 3.36653, 2.034479], [-0.017323, 2.678604, 4.115754], [2.505948, 4.098708, 6.265117], [1.199163, 3.4698, 8.418494], [1.226802, 1.871558, -0.141083], [-0.042779, 1.248406, 2.004413], [-1.276154, 0.515556, 4.111745], [1.224063, 1.982905, 6.198022], [-0.002762, 1.185019, 8.275867], [-0.198095, -0.143326, -0.077455], [-1.318567, -0.942331, 2.049329], [-2.562791, -1.639305, 4.144472], [-0.00085, -0.211386, 6.20242], [-1.208866, -0.8337, 8.337897], [5.888161, 11.005291, 10.570079], [5.034932, 9.09198, 12.562376], [5.938593, 11.018191, 14.642297], [5.052671, 9.070891, 16.681493], [5.837012, 11.055165, 18.671334], [6.415978, 8.527705, 10.580076], [5.503754, 6.498065, 12.552904], [6.418411, 8.438737, 14.620073], [5.541218, 6.488252, 16.695326], [6.440455, 8.423051, 18.646499], [3.702531, 9.724558, 10.605623], [2.775735, 7.789815, 12.5439], [3.670332, 9.725773, 14.621217], [2.789735, 7.788724, 16.684471], [3.65419, 9.671592, 18.676243], [4.190641, 7.077837, 10.577594], [3.233359, 5.210828, 12.565782], [4.147496, 7.143505, 14.61376], [3.268418, 5.19829, 16.700174], [4.207214, 7.200297, 18.672778], [1.756924, 5.889407, 10.593082], [0.992358, 3.911399, 12.566727], [1.885648, 5.848394, 14.627617], [0.990823, 3.909087, 16.697473], [1.989835, 5.787968, 18.665058]]}, "relaxed_by_dft_angstrom": {"symbols": ["Cu", "Cu", "Cu", "Cu", "Cu", "Cu", "Cu", "Cu", "Cu", "Cu", "Cu", "Cu", "Cu", "Cu", "Cu", "Cu", "Cu", "Cu", "Cu", "Cu", "Cu", "Cu", "Cu", "Cu", "Cu", "Cu", "Cu", "Cu", "Cu", "Cu", "V", "V", "V", "V", "V", "V", "V", "V", "V", "V", "V", "V", "V", "V", "V", "V", "V", "V", "V", "V", "V", "V", "V", "V", "V"], "cell": [[5.001889, 0.0, 0.0], [1.30667, 6.464536, 0.0], [0.195419, 0.110746, 21.001974]], "positions": [[5.09996, 4.025979, -0.043444], [3.739323, 3.390634, 2.028599], [2.492923, 2.671428, 4.123136], [4.996026, 4.121161, 6.236678], [3.779284, 3.3263, 8.353729], [3.653441, 2.008266, -0.134514], [2.473957, 1.223143, 2.018544], [1.222142, 0.525525, 4.113618], [3.742405, 1.955932, 6.195123], [2.412438, 1.330321, 8.266345], [2.384174, -0.295221, -0.021759], [1.162147, -0.918524, 2.065596], [-0.057818, -1.649689, 4.141268], [2.487417, -0.181697, 6.203097], [1.381522, -0.959163, 8.337796], [2.507923, 4.151498, -0.045068], [1.256343, 3.36512, 2.047456], [-0.017192, 2.677801, 4.114021], [2.505489, 4.098129, 6.249214], [1.199749, 3.470122, 8.385238], [1.228906, 1.860829, -0.111779], [-0.041517, 1.248441, 2.016506], [-1.275452, 0.516588, 4.110391], [1.223515, 1.981671, 6.186546], [-0.004578, 1.180913, 8.25379], [-0.201971, -0.150636, -0.053007], [-1.320222, -0.943203, 2.059863], [-2.563374, -1.638873, 4.144229], [-0.000417, -0.212971, 6.187443], [-1.209888, -0.834704, 8.309398], [5.892811, 11.000382, 10.53969], [5.034312, 9.088901, 12.57093], [5.926802, 11.018846, 14.654662], [5.050126, 9.077388, 16.668605], [5.826281, 11.055745, 18.706661], [6.44148, 8.525008, 10.54765], [5.507187, 6.500396, 12.554088], [6.414296, 8.442939, 14.625576], [5.541681, 6.491883, 16.689898], [6.437775, 8.432365, 18.67603], [3.709748, 9.735602, 10.573438], [2.782609, 7.790452, 12.549454], [3.66824, 9.727566, 14.613939], [2.783916, 7.786277, 16.677737], [3.639022, 9.675225, 18.70841], [4.200246, 7.081924, 10.546148], [3.22972, 5.212216, 12.574599], [4.149162, 7.146477, 14.60562], [3.263534, 5.203965, 16.701805], [4.21219, 7.207311, 18.705307], [1.761818, 5.880747, 10.561925], [0.996369, 3.917664, 12.576767], [1.880671, 5.848538, 14.629474], [0.980397, 3.910511, 16.693818], [1.986951, 5.796007, 18.697749]]}}], "run_times": ["r²SCAN equation of state in the DFT code, 2 runs (1 atoms): 16 s each on 16 vCPUs (Intel Xeon).", "search for the joint's structure with the learned potential PET-OMat (55 atoms): 44 s on 16 vCPUs (Intel Xeon).", "r²SCAN relaxation, 3 runs (8 to 55 atoms): 19 to 393 s each on 16 vCPUs (AMD EPYC, Intel Xeon).", "r²SCAN energy of the strained crystal, 4 runs (1 atoms): 12 to 50 s each on 16 vCPUs (AMD EPYC, Intel Xeon)."]}